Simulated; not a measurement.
{"formula": "Sr6N3Br2F", "space_group": "P-3m1", "property": "Bader charges", "method": {"name": "r²SCAN, with Bader's analysis of the density", "program": "our DFT code", "known_error": "In our tests on over 100 crystals, our DFT code's and VASP's mean charges of an element differed by 0.01 e in the median, and by about 0.3 e at most, in perchlorates, where our DFT code's match a calculation with all the electrons."}, "notes": ["A Bader charge is not an oxidation state: in a salt it's usually smaller, and in an alloy it also counts how the atoms share the space.", "Our own script averages the atoms' charges, and gives any maximum of the density on a bond between two like atoms of a non-metal or metalloid to those atoms.", "The remaining notes are on the crystal's structure and ground state.", "The gap in r²SCAN is typically 20 to 30% too narrow, by our tests."], "values": {"mean_charges_e": {"Sr": 1.44, "N": -2.01, "Br": -0.84, "F": -0.91}, "mean_basin_volumes_Å3": {"Sr": 19.0, "N": 22.5, "Br": 35.8, "F": 17.4}}, "structure": {"cell": {"a": 3.881, "c": 20.74}, "sites": [["Sr", "2c", 0, 0, 0.2913], ["Sr", "2d", "1/3", "2/3", 0.0647], ["Sr", "2d", "1/3", "2/3", 0.5793], ["N", "1a", 0, 0, 0], ["N", "2d", "1/3", "2/3", 0.3559], ["Br", "2d", "1/3", "2/3", 0.822], ["F", "1b", 0, 0, 0.5]], "relaxed_in": "r²SCAN", "starting_structure": "a calculated one, made by putting other elements into a structure from the Materials Project or the Crystallography Open Database and relaxing it with the learned potential PET-OMat"}, "ground_state": {"method": "r²SCAN", "program": "our DFT code", "energy_above_hull_meV_per_atom": 6, "magnetic_order": "none"}, "run_times": {"this_property": ["Our DFT code, r²SCAN single point with Bader charges (12 atoms, 200 k-points): 29 s on 4 vCPUs (Intel Xeon)."]}}